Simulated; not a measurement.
{"formula": "TlPuCl6", "space_group": "R-3", "property": "band gap", "method": {"name": "HSE06, without phonons or spin–orbit coupling", "program": "dft", "known_error": "We have no test on such magnets, and in our tests on four magnetic dioxides of actinides HSE06 missed the measured gap by 0.3 eV on average."}, "notes": ["The least direct gap is taken within one spin.", "Spin–orbit coupling, which is left out, splits a partly filled f shell, and may change this gap markedly.", "Coordinates of k are in the reciprocal axes of the conventional cell.", "The remaining notes are on the crystal's structure and ground state.", "A partly filled 5f shell has several states in r²SCAN, and a calculation can end in one that is up to 0.1 eV per atom above the lowest, with another gap and another ranking of the magnetic orders.", "r²SCAN puts the filled 5f levels of plutonium too high and the empty ones too low, so the real gap may be much wider than r²SCAN's, as it was by 1.5 to 2 eV in our tests of three dioxides.", "r²SCAN+rVV10 can choose the wrong magnetic order, or give one to a crystal that really has none."], "caution": "Some of these results are doubtful; see the notes after them.", "values": {"band_gap_eV": 0.28, "gap_type": "indirect", "valence_top_at": "zone-boundary point k = (0.5, 0, 0.5)", "conduction_bottom_at": "zone-boundary point k = (0, 0.5, 1)", "least_direct_gap_eV": 0.38, "least_direct_gap_at": "zone-boundary point k = (0, 0.5, 1)", "band_gap_with_spin_orbit_eV": null}, "structure": {"cell": {"a": 6.717, "c": 18.734}, "sites": [["Tl", "3a", 0, 0, 0], ["Pu", "3b", 0, 0, 0.5], ["Cl", "18f", 0.0003, 0.3963, 0.0897]], "relaxed_in": "r²SCAN+rVV10", "starting_structure": "a calculated one from the Alexandria database"}, "ground_state": {"method": "r²SCAN+rVV10", "program": "dft", "energy_above_hull_meV_per_atom": 102, "band_gap_eV": 0.85, "band_gap_with_spin_orbit_eV": 0.91, "magnetic_order": "ferromagnetic"}, "notes_on_the_results": {"notes": ["HSE06's gap comes out well under the semilocal one, so its electrons may have settled in another state.", "Both edges belong to the majority spin.", "HSE06 with spin–orbit coupling isn't set up here for magnets. The change that the coupling makes in r²SCAN+rVV10 would leave a gap of 0.34 eV, but what it does to this partly filled shell there needn't hold in HSE06.", "The remaining notes are on the crystal's structure and ground state.", "The ground state's moments on plutonium are the spins alone, without the orbital moments that spin–orbit coupling brings. The real moments on plutonium, and their order, may be quite different, or they may vanish."]}, "run_times": {"this_property": ["HSE06 single point with band energies (8 atoms, 3×3×3 k-mesh, bands at 4 k-points, spin-polarised): 2.5 min on 16 vCPUs (AMD EPYC).", "PBEsol+U single point, 2 runs (8 atoms, 16 k-points, spin-polarised): 6 to 7 s each on 4 vCPUs (AMD EPYC).", "PBEsol+U search for the lowest filling of the orbitals (8 atoms, 16 k-points, spin-polarised, light settings): 32 s on 4 vCPUs (AMD EPYC).", "HSE06 single point (8 atoms, 3×3×3 k-mesh, spin-polarised): 1.8 min on 16 vCPUs (AMD EPYC).", "Together these used 70 vCPU-minutes."]}}